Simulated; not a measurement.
{"formula": "Cs2BeSe2", "space_group": "Cmmm", "property": "phonon spectrum", "method": {"name": "harmonic phonons by finite displacements in r²SCAN+rVV10", "program": "The DFT code for the forces and phonopy 4.13 for the interpolation, with our own scripts for the force constants and sums", "known_error": "In our tests of r²SCAN on insulators without moments, the highest optical frequency at Γ, without any longitudinal shift, was typically 1.3% from the measured one (91 crystals) and the entropy at 298 K 1.2% (62), with nine in ten within about 6 and 4%, but one soft polar mode was 30% too low."}, "notes": ["The force constants are from frozen waves at 12 distinct wavevectors, on a superlattice that is at least 18 Å across.", "The LO–TO splitting is from Born charges and ε∞ found by perturbation theory with r²SCAN.", "The optical frequencies at Γ are without the shift of the longitudinal modes.", "The sums over the modes are given whether or not the crystal survives to each temperature, and leave out anharmonicity and thermal expansion.", "An instability between the calculated wavevectors could be missed, as could a weak one to a uniform strain.", "The Debye temperature is that of a Debye spectrum with the same mean frequency, and can lie far from the usual one, which rests on the sound waves.", "The dispersion's lines are in the reciprocal axes of the conventional cell, and run from Γ up to the wave that doubles the primitive cell. A point with * is interpolated, which is least sure for the lowest branches, and can make a real mode imaginary. At ζ = 0 the longitudinal modes have their shift for that direction.", "Wavevectors q are in the reciprocal axes of the conventional cell.", "The remaining notes are on the crystal's structure and ground state.", "The gap in r²SCAN+rVV10 is typically 20 to 30% too narrow, by our tests."], "values": {"has_imaginary_modes": false, "highest_frequency_cm-1": 962, "optical_frequencies_at_gamma_cm-1": [43, 48, 52, 56, 63, 70, 72, 75, 242, 270, 307, 937], "highest_longitudinal_frequency_at_gamma_cm-1": 962, "frequencies_at_zone_boundary_cm-1": {"q = (1, 0, 0)": [10, 35, 37, 40, 47, 52, 56, 64, 76, 77, 84, 247, 269, 298, 943], "q = (1/2, 1/2, 0)": [23, 37, 38, 41, 53, 54, 63, 65, 69, 77, 78, 243, 268, 301, 950], "q = (0, 0, 1/2)": [24, 42, 45, 50, 52, 61, 62, 64, 73, 75, 87, 242, 277, 300, 929], "q = (1, 0, 1/2)": [29, 39, 41, 43, 46, 47, 54, 58, 76, 78, 84, 241, 283, 299, 937], "q = (1/2, 1/2, 1/2)": [38, 42, 45, 47, 48, 54, 65, 68, 68, 79, 82, 241, 278, 298, 933]}, "dispersion_cm-1": {"(ζ, 0, 0)": {"ζ = 0": [0, 0, 0, 43, 48, 52, 63, 70, 72, 75, 85, 242, 270, 307, 962], "ζ = 1/4*": [3, 8, 31, 44, 51, 53, 62, 66, 73, 73, 84, 243, 269, 305, 960], "ζ = 1/2": [16, 18, 45, 46, 56, 57, 59, 66, 67, 75, 78, 243, 268, 300, 954], "ζ = 3/4*": [21, 29, 37, 47, 48, 59, 61, 62, 71, 75, 81, 245, 268, 298, 947], "ζ = 1": [10, 35, 37, 40, 47, 52, 56, 64, 76, 77, 84, 247, 269, 298, 943]}, "(0, ζ, 0)": {"ζ = 0": [0, 0, 0, 43, 48, 52, 56, 63, 70, 75, 104, 242, 270, 308, 937], "ζ = 1/4*": [7, 15, 23, 43, 47, 48, 60, 61, 70, 74, 103, 242, 270, 306, 938], "ζ = 1/2": [12, 29, 41, 41, 43, 50, 56, 61, 71, 71, 98, 244, 269, 303, 940], "ζ = 3/4*": [12, 36, 37, 42, 44, 51, 58, 66, 67, 74, 91, 246, 269, 300, 942], "ζ = 1": [10, 35, 37, 40, 47, 52, 56, 64, 76, 77, 84, 247, 269, 298, 943]}, "(0, 0, ζ)": {"ζ = 0": [0, 0, 0, 43, 48, 52, 56, 63, 70, 72, 106, 242, 271, 307, 937], "ζ = 1/8*": [4, 16, 24, 43, 53, 53, 56, 61, 70, 71, 105, 242, 272, 306, 935], "ζ = 1/4*": [12, 30, 43, 45, 52, 55, 58, 65, 68, 69, 100, 241, 274, 304, 932], "ζ = 3/8*": [20, 41, 45, 48, 54, 59, 63, 65, 66, 72, 93, 242, 276, 301, 929], "ζ = 1/2": [24, 42, 45, 50, 52, 61, 62, 64, 73, 75, 87, 242, 277, 300, 929]}}, "density_of_states": {"bin_width_cm-1": 50, "percent_of_modes": [28, 45, 0, 0, 7, 10, 3, 0, 0, 0, 0, 0, 0, 0, 0, 0, 0, 0, 6, 0]}, "mean_frequency_cm-1": 158, "mean_frequency_by_element_cm-1": {"Cs": 51, "Be": 484, "Se": 101}, "debye_temperature_of_the_mean_frequency_K": 302, "widest_gap_cm-1": 621, "branch_groups": [{"branches": 11, "range_cm-1": [0, 106], "kinetic_energy_percent": {"Cs": 54, "Se": 45}}, {"branches": 1, "range_cm-1": [240, 247], "kinetic_energy_percent": {"Se": 100}}, {"branches": 1, "range_cm-1": [268, 283], "kinetic_energy_percent": {"Be": 96}}, {"branches": 1, "range_cm-1": [298, 308], "kinetic_energy_percent": {"Be": 97}}, {"branches": 1, "range_cm-1": [929, 962], "kinetic_energy_percent": {"Be": 95}}], "zero_point_energy_meV_per_atom": 29.3, "vibrational_free_energy_meV_per_atom": {"50 K": 27, "100 K": 17, "200 K": -17, "298 K": -61, "600 K": -240, "1000 K": -534}, "vibrational_entropy_J_per_K_mol_atoms": {"50 K": 13.0, "100 K": 24.7, "200 K": 38.9, "298 K": 47.8, "600 K": 64.3, "1000 K": 76.8}, "isochoric_heat_capacity_J_per_K_mol_atoms": {"50 K": 14.9, "100 K": 18.9, "200 K": 21.8, "298 K": 22.9, "600 K": 24.2, "1000 K": 24.6}, "isochoric_specific_heat_at_298_K_J_per_g_K": 0.264, "mean_on_site_force_constant_N_per_m": {"Cs": 24, "Be": 176, "Se": 101}, "rms_displacement_along_one_axis_at_298_K_Å": {"Cs": 0.197, "Be": 0.172, "Se": 0.194}, "rms_displacement_along_one_axis_at_0_K_Å": {"Cs": 0.054, "Be": 0.08, "Se": 0.059}, "rms_displacement_by_axis_at_298_K_Å": {"Cs": {"a": 0.225, "b": 0.175, "c": 0.186}, "Be": {"a": 0.188, "b": 0.156, "c": 0.17}, "Se": {"a": 0.184, "b": 0.204, "c": 0.194}}}, "structure": {"cell": {"a": 8.066, "b": 9.49, "c": 4.622}, "sites": [["Cs", "4i", 0, 0.2164, 0], ["Be", "2c", 0.5, 0, 0.5], ["Se", "4h", 0.2552, 0, 0.5]], "relaxed_in": "r²SCAN+rVV10", "starting_structure": "a calculated one, made by putting other elements into a structure from the Materials Project or the Crystallography Open Database and relaxing it with the learned potential PET-OMat"}, "ground_state": {"method": "r²SCAN+rVV10", "program": "dft", "energy_above_hull_meV_per_atom": 84, "magnetic_order": "none"}, "notes_on_the_results": {"notes": ["The zone's boundary is listed only where a wave doubles the cell. The softest mode there has 72% of its kinetic energy on Cs and 28% on Se. Cs moves furthest.", "The remaining notes are on the crystal's structure and ground state.", "The crystal's relaxation began in space group Pbam with 10 atoms in the primitive cell, and ended within 0.03 Å of the higher symmetry of space group Cmmm.", "The crystal lies 84 meV per atom above another structure of this formula, one built by analogy with a form of Cs₂BeO₂, in space group P2_1/c."]}, "run_times": {"this_property": ["r²SCAN+rVV10 single point, 7 runs (5 atoms, 128 k-points): 12 to 25 s each on 4 vCPUs (Intel Xeon), summing to 2.5 min.", "r²SCAN+rVV10 single point, 48 runs: from 10 s (10 atoms, 64 k-points) to 59 s (20 atoms, 32 k-points) on 16 vCPUs (Intel Xeon), summing to 20 min.", "r²SCAN DFPT permittivity and Born charges with their ground state (5 atoms, 54 k-points, further k-points of its own for the field's response): 22 s on 4 vCPUs (Intel Xeon).", "phonopy, phonon spectrum and thermal properties from given force constants (5 atoms): 2 s on 4 vCPUs (AMD EPYC).", "phonopy, phonon density of states from given force constants (5 atoms): 2 s on 4 vCPUs (AMD EPYC).", "phonopy, phonon dispersion from given force constants (5 atoms): 2 s on 4 vCPUs (AMD EPYC).", "Together these used 5.6 vCPU-hours."]}}